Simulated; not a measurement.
{"formula": "Y2PtZn", "space_group": "P2_1/m", "property": "optical response and colour of a metal", "method": {"name": "r²SCAN", "program": "dft", "known_error": "In our tests on 21 metals, its reflectance near 633 nm missed the measured one by 4 percentage points in the median, but by 19 to 28 in copper, TiN and AuAl₂, and in an earlier test by 38 in VN."}, "notes": ["The spectrum is that of independent particles, without local fields or spin–orbit coupling. The free electrons' damping isn't calculated, but taken as 0.1 eV. The transitions between bands are smeared by 0.1 eV, and their lifetimes, which would smooth peaks and dips, are left out.", "A reflectance is a flat surface's at normal incidence, and the colour is that of its mirror reflection in daylight. They and ε are means over polarisations. The film is free-standing and has that mean ε, and the sunlight is AM1.5G. The sphere is far smaller than the wavelength, and a value for a range is a mean over photon energy.", "The lowest plasmon is taken as the first energy at which ε₁ rises through zero with an ε₂ under 2, or under 5 if that zero is sharp. The strongest peak of energy loss can lie far higher. Over 8 eV ε₁ often grazes zero, so the plasmon can be many eV wide, and another zero could have counted. Its energy hasn't been tested against measurement."], "caution": "The crystal's structure or ground state is in some doubt; see the notes after the results.", "structure": {"cell": {"a": 5.831, "b": 4.477, "c": 7.519, "beta": 112.75}, "sites": [["Y", "2e", 0.2121, 0.25, 0.4302], ["Y", "2e", 0.2335, 0.25, 0.9169], ["Pt", "2e", 0.645, 0.25, 0.2902], ["Zn", "2e", 0.6683, 0.25, 0.7939]], "relaxed_in": "r²SCAN", "starting_structure": "a calculated one from the Alexandria database"}, "values": {"unscreened_plasma_energy_of_free_electrons_eV": 3.18, "least_unscreened_plasma_energy_over_polarisations_eV": 2.7, "polarisation_of_plasmon_and_onset": "in the direction in which the crystal conducts best", "lowest_plasmon_eV": 12.88, "interband_onset_eV": null, "reflectance_percent": {"450 nm": 43, "550 nm": 55, "633 nm": 60, "650 nm": 62}, "permittivity_at_633_nm": {"ε1": -7.2, "ε2": 12}, "interband_ε2": {"0.5 eV": 66, "0.75 eV": 57, "1 eV": 39, "1.25 eV": 30, "1.5 eV": 22, "2 eV": 11, "3 eV": 5.6, "5 eV": 7.1}, "plasmonic_quality_−ε1/ε2_at_633_nm": 0.61, "colour_CIELAB": {"L*": 79, "a*": 0, "b*": 11, "C*": 11}, "sunlight_absorbed_by_an_opaque_piece_percent": 38, "daylight_through_a_10_nm_film_percent": 38, "width_of_hyperbolic_range_eV": 0.0, "absorption_of_a_small_sphere_in_water_um2_per_um3": {"400 to 700 nm": 29, "700 to 1350 nm": 5.3}, "mean_interband_ε2_from_800_to_2500_nm": 42}, "ground_state": {"method": "r²SCAN", "program": "dft", "energy_above_hull_meV_per_atom": 0, "magnetic_order": "none"}, "notes_on_the_results": {"notes": ["The free electrons' plasma energy is 3.18 eV (3.5 at 17° from c, 3.4 along b and 2.7 at 40° from a). The plasmon is given for light polarised in the direction in which the crystal conducts best. That polarisation's ε₁ first rises through zero at 3.22 eV, but with an ε₂ of 4.5 that is too damped to count as a plasmon. With such a loss a zero counts only if its width is under a fifth of its energy, and this one's width is 0.95 eV. The lowest zero that is sharp, or has little loss, is the plasmon at 12.88 eV.", "Up to 8 eV, the mean ε₂ of the transitions between bands has a local peak of 8.8 at 4.3 eV. For light polarised in the direction in which the crystal conducts best, the ε₂ of the transitions between bands is already over 1 at 0.3 eV, the lowest energy that is looked at, so no onset is given. A clear window, in which it stays under 1 just above the plasmon, is looked for only where the plasmon lies under 5 eV.", "At 633 nm, depending on the polarisation, the reflectance runs from 58 to 64%, a contrast of 6 points.", "Between 0.5 and 5 eV, a small sphere of it in water absorbs with its most prominent peak at 3.00 eV, where its cross-section for each volume is 44 μm² per μm³ and ε is −1.1 + 4.8i for the polarisation that absorbs most. By 5 eV that cross-section has risen further, to 63. The sphere's plasmon needs ε₁ near −3.5 and a small ε₂.", "From 2.67 eV to 3.41 eV, ε₁ is negative for one polarisation and positive for another, and that is the widest of several such stretches. But to count as hyperbolic it has to be larger in size than ε₂ in both, and no such range is 0.05 eV wide. Within that stretch it comes nearest at 3.05 eV, where ε is −3.1 + 6.1i nearly perpendicular to the ab plane and 2.9 + 5.9i along b.", "The remaining notes are on the crystal's structure and ground state.", "Learned potentials relaxed some other structures of this formula and put them higher, and DFT didn't calculate them, so one may still be lower."]}, "run_times": {"this_property": ["r²SCAN single point with independent-particle optics (8 atoms, 336 k-points, 82 empty bands): 25 min on 4 vCPUs (AMD EPYC)."]}}